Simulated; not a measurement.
{"formula": "CaNi(AsO4)(OH)", "space_group": "P2_12_12_1", "property": "phonon spectrum", "method": {"name": "harmonic phonons by finite displacements in r²SCAN+U", "program": "The DFT code for the forces and phonopy 4.13 for the interpolation, with our own scripts for the force constants and sums", "known_error": "In our tests of r²SCAN on magnetic insulators, mostly with a U, the highest optical frequency at Γ, without any longitudinal shift, was typically 1% from the measured one and at worst 35% (17 crystals), and the entropy, which lacks the spins' part, up to 22% too low (4)."}, "notes": ["The force constants are from frozen waves at 8 distinct wavevectors, on a superlattice that is at least 11 Å across.", "The LO–TO splitting is from Born charges and ε∞ found by perturbation theory with PBEsol+U, on the crystal as relaxed in PBEsol+U, with a U of 6.2 eV on Ni, so the longitudinal modes and the highest frequency are less sure than the rest.", "The optical frequencies at Γ are without the shift of the longitudinal modes.", "The sums over the modes are given whether or not the crystal survives to each temperature, and leave out anharmonicity, thermal expansion and the spins' part.", "An instability between the calculated wavevectors could be missed, as could a weak one to a uniform strain.", "The Debye temperature is that of a Debye spectrum with the same mean frequency, and can lie far from the usual one, which rests on the sound waves.", "The dispersion's lines are in the reciprocal axes of the conventional cell, and run from Γ up to the wave that doubles the primitive cell. A point with * is interpolated, which is least sure for the lowest branches, and can make a real mode imaginary. At ζ = 0 the longitudinal modes have their shift for that direction. Only the lowest and the highest modes are listed, and … stands for the rest.", "Wavevectors q are in the reciprocal axes of the conventional cell.", "The remaining notes are on the crystal's structure and ground state.", "In our tests on oxides of divalent Mn or Ni, the gap in r²SCAN with a U was mostly too narrow, by up to 1.8 eV.", "r²SCAN+U can choose the wrong magnetic order, or give one to a crystal that really has none."], "values": {"has_imaginary_modes": false, "highest_frequency_cm-1": 3534, "optical_frequencies_at_gamma_cm-1": [100, 101, 114, 117, 121, 121, 125, 140, 143, 148, 150, 150, 152, 154, 154, 168, 168, 169, 179, 180, 185, 186, 187, 201, 202, 202, 208, 208, 211, 216, 217, 217, 222, 224, 224, 230, 235, 252, 262, 270, 276, 303, 320, 328, 328, 328, 332, 343, 344, 349, 363, 368, 372, 387, 389, 391, 399, 404, 408, 418, 423, 427, 427, 427, 449, 454, 456, 459, 467, 476, 477, 491, 501, 521, 521, 536, 538, 758, 758, 761, 778, 780, 784, 786, 786, 794, 797, 801, 816, 819, 828, 833, 852, 925, 932, 940, 942, 977, 979, 982, 986, 3498, 3501, 3502, 3508], "highest_longitudinal_frequency_at_gamma_cm-1": 3534, "frequencies_at_zone_boundary_cm-1": {"q = (0, 0, 1/2)": [61, 61, 63, 63, 117, 117, 124, 124, 130, 130, 144, 144, 151, 151, 154, 154, 154, 154, 160, 160, 167, 167, 170, 170, 181, 181, 193, 193, 198, 198, 213, 213, 216, 216, 225, 225, 231, 231, 240, 240, 257, 257, 282, 282, 313, 313, 327, 327, 333, 333, 340, 340, 360, 360, 373, 373, 381, 381, 404, 404, 412, 412, 423, 423, 436, 436, 447, 447, 449, 449, 469, 469, 485, 485, 498, 498, 520, 520, 538, 538, 760, 760, 772, 772, 781, 781, 788, 788, 799, 799, 816, 816, 823, 823, 858, 858, 933, 933, 942, 942, 980, 980, 984, 984, 3502, 3502, 3505, 3505], "q = (0, 1/2, 0)": [72, 72, 76, 76, 113, 113, 114, 114, 125, 125, 130, 130, 147, 147, 149, 149, 154, 154, 161, 161, 179, 179, 187, 187, 192, 192, 202, 202, 205, 205, 210, 210, 215, 215, 222, 222, 226, 226, 238, 238, 248, 248, 271, 271, 316, 316, 324, 324, 334, 334, 352, 352, 362, 362, 373, 373, 385, 385, 398, 398, 413, 413, 423, 423, 431, 431, 440, 440, 457, 457, 467, 467, 472, 472, 498, 498, 520, 520, 543, 543, 759, 759, 779, 779, 786, 786, 789, 789, 797, 797, 816, 816, 827, 827, 849, 849, 928, 928, 943, 943, 976, 976, 986, 986, 3501, 3501, 3518, 3518], "q = (0, 1/2, 1/2)": [84, 84, 92, 92, 102, 102, 106, 106, 132, 132, 139, 139, 151, 151, 153, 153, 158, 158, 169, 169, 172, 172, 179, 179, 183, 183, 188, 188, 201, 201, 208, 208, 214, 214, 226, 226, 228, 228, 237, 237, 254, 254, 267, 267, 314, 314, 328, 328, 334, 334, 344, 344, 362, 362, 377, 377, 384, 384, 401, 401, 415, 415, 420, 420, 439, 439, 446, 446, 449, 449, 462, 462, 478, 478, 497, 497, 520, 520, 542, 542, 765, 765, 770, 770, 780, 780, 789, 789, 806, 806, 816, 816, 824, 824, 849, 849, 937, 937, 937, 937, 975, 975, 986, 986, 3504, 3504, 3512, 3512], "q = (1/2, 0, 0)": [90, 90, 91, 91, 115, 115, 117, 117, 133, 133, 140, 140, 145, 145, 150, 150, 153, 153, 165, 165, 175, 175, 184, 184, 197, 197, 198, 198, 201, 201, 219, 219, 222, 222, 224, 224, 228, 228, 238, 238, 244, 244, 256, 256, 319, 319, 327, 327, 334, 334, 343, 343, 368, 368, 382, 382, 385, 385, 394, 394, 406, 406, 417, 417, 426, 426, 442, 442, 460, 460, 465, 465, 478, 478, 491, 491, 533, 533, 539, 539, 757, 757, 770, 770, 786, 786, 788, 788, 802, 802, 821, 821, 826, 826, 843, 843, 934, 934, 936, 936, 986, 986, 989, 989, 3500, 3500, 3502, 3502], "q = (1/2, 0, 1/2)": [91, 91, 105, 105, 112, 112, 121, 121, 135, 135, 137, 137, 144, 144, 153, 153, 165, 165, 168, 168, 172, 172, 182, 182, 187, 187, 198, 198, 199, 199, 211, 211, 217, 217, 227, 227, 231, 231, 242, 242, 242, 242, 248, 248, 318, 318, 326, 326, 339, 339, 340, 340, 373, 373, 379, 379, 379, 379, 394, 394, 419, 419, 420, 420, 430, 430, 437, 437, 459, 459, 463, 463, 479, 479, 490, 490, 536, 536, 537, 537, 758, 758, 769, 769, 786, 786, 786, 786, 803, 803, 812, 812, 825, 825, 853, 853, 933, 933, 936, 936, 985, 985, 989, 989, 3501, 3501, 3502, 3502], "q = (1/2, 1/2, 0)": [92, 92, 102, 102, 111, 111, 115, 115, 136, 136, 138, 138, 153, 153, 158, 158, 164, 164, 167, 167, 173, 173, 176, 176, 195, 195, 200, 200, 206, 206, 208, 208, 217, 217, 221, 221, 230, 230, 231, 231, 244, 244, 251, 251, 323, 323, 326, 326, 340, 340, 345, 345, 365, 365, 371, 371, 388, 388, 395, 395, 415, 415, 416, 416, 431, 431, 438, 438, 458, 458, 459, 459, 484, 484, 484, 484, 535, 535, 535, 535, 761, 761, 771, 771, 786, 786, 789, 789, 811, 811, 814, 814, 828, 828, 840, 840, 935, 935, 937, 937, 986, 986, 986, 986, 3503, 3503, 3505, 3505], "q = (1/2, 1/2, 1/2)": [111, 111, 111, 111, 123, 123, 123, 123, 135, 135, 135, 135, 146, 146, 146, 146, 166, 166, 166, 166, 174, 174, 174, 174, 195, 195, 195, 195, 205, 205, 205, 205, 216, 216, 216, 216, 230, 230, 230, 230, 246, 246, 246, 246, 325, 325, 325, 325, 341, 341, 341, 341, 375, 375, 375, 375, 389, 389, 389, 389, 417, 417, 417, 417, 434, 434, 434, 434, 460, 460, 460, 460, 484, 484, 484, 484, 535, 535, 535, 535, 766, 766, 766, 766, 786, 786, 786, 786, 810, 810, 810, 810, 838, 838, 838, 838, 935, 935, 935, 935, 986, 986, 986, 986, 3504, 3504, 3504, 3504]}, "dispersion_cm-1": {"(ζ, 0, 0)": {"ζ = 0": [0, 0, 0, 100, 101, 114, 118, 121, 121, 125, 140, 145, 149, 150, 150, 152, 154, "…", 994, 3498, 3501, 3502, 3508], "ζ = 1/4*": [45, 50, 87, 103, 106, 115, 119, 126, 128, 130, 135, 142, 144, 145, 147, "…", 994, 3499, 3501, 3502, 3506], "ζ = 1/2": [90, 90, 91, 91, 115, 115, 117, 117, 133, 133, 140, 140, 145, 145, 150, 150, 153, 153, 165, 165, 175, 175, 184, 184, 197, 197, 198, 198, 201, 201, "…", 936, 936, 986, 986, 989, 989, 3500, 3500, 3502, 3502]}, "(0, ζ, 0)": {"ζ = 0": [0, 0, 0, 100, 101, 114, 117, 121, 122, 125, 140, 143, 148, 150, 152, 152, 154, "…", 986, 3498, 3502, 3508, 3534], "ζ = 1/4*": [38, 39, 65, 97, 106, 109, 114, 115, 121, 123, 136, 139, 147, 147, 151, "…", 986, 3499, 3502, 3510, 3529], "ζ = 1/2": [72, 72, 76, 76, 113, 113, 114, 114, 125, 125, 130, 130, 147, 147, 149, 149, 154, 154, 161, 161, 179, 179, 187, 187, 192, 192, 202, 202, 205, 205, "…", 943, 943, 976, 976, 986, 986, 3501, 3501, 3518, 3518]}, "(0, 0, ζ)": {"ζ = 0": [0, 0, 0, 100, 101, 114, 117, 121, 121, 125, 140, 143, 148, 150, 150, 154, 154, "…", 986, 3501, 3502, 3507, 3508], "ζ = 1/4*": [32, 32, 66, 86, 89, 112, 121, 124, 126, 134, 142, 146, 149, 151, 151, "…", 985, 3501, 3503, 3505, 3507], "ζ = 1/2": [61, 61, 63, 63, 117, 117, 124, 124, 130, 130, 144, 144, 151, 151, 154, 154, 154, 154, 160, 160, 167, 167, 170, 170, 181, 181, 193, 193, 198, 198, "…", 942, 942, 980, 980, 984, 984, 3502, 3502, 3505, 3505]}}, "density_of_states": {"bin_width_cm-1": 200, "percent_of_modes": [26, 29, 19, 8, 14, 0, 0, 0, 0, 0, 0, 0, 0, 0, 0, 0, 0, 4]}, "mean_frequency_cm-1": 530, "mean_frequency_by_element_cm-1": {"Ca": 199, "Ni": 226, "H": 1723, "As": 329, "O": 458}, "debye_temperature_of_the_mean_frequency_K": 1017, "widest_gap_cm-1": 2504, "branch_groups": [{"branches": 76, "range_cm-1": [0, 501], "kinetic_energy_percent": {"O": 56, "Ca": 16, "Ni": 14, "As": 13}}, {"branches": 4, "range_cm-1": [520, 544], "kinetic_energy_percent": {"O": 72, "Ni": 24}}, {"branches": 16, "range_cm-1": [756, 862], "kinetic_energy_percent": {"O": 84, "As": 14}}, {"branches": 4, "range_cm-1": [925, 946], "kinetic_energy_percent": {"H": 91}}, {"branches": 4, "range_cm-1": [975, 994], "kinetic_energy_percent": {"H": 94}}, {"branches": 4, "range_cm-1": [3498, 3534], "kinetic_energy_percent": {"H": 94}}], "zero_point_energy_meV_per_atom": 98.6, "vibrational_free_energy_meV_per_atom": {"50 K": 98, "100 K": 97, "200 K": 90, "298 K": 75, "600 K": -1, "1000 K": -155}, "vibrational_entropy_J_per_K_mol_atoms": {"50 K": 0.8, "100 K": 3.9, "200 K": 10.9, "298 K": 17.1, "600 K": 30.8, "1000 K": 42.3}, "isochoric_heat_capacity_J_per_K_mol_atoms": {"50 K": 2.2, "100 K": 7.0, "200 K": 13.5, "298 K": 17.1, "600 K": 21.6, "1000 K": 23.2}, "isochoric_specific_heat_at_298_K_J_per_g_K": 0.605, "mean_on_site_force_constant_N_per_m": {"Ca": 111, "Ni": 231, "H": 263, "As": 767, "O": 282}, "rms_displacement_along_one_axis_at_298_K_Å": {"Ca": 0.087, "Ni": 0.073, "H": 0.139, "As": 0.066, "O": 0.088}, "rms_displacement_along_one_axis_at_0_K_Å": {"Ca": 0.05, "Ni": 0.04, "H": 0.124, "As": 0.034, "O": 0.057}, "rms_displacement_by_axis_at_298_K_Å": {"Ca": {"a": 0.093, "b": 0.092, "c": 0.075}, "Ni": {"a": 0.067, "b": 0.077, "c": 0.074}, "H": {"a": 0.151, "b": 0.114, "c": 0.148}, "As": {"a": 0.065, "b": 0.068, "c": 0.065}, "O": {"a": 0.085, "b": 0.091, "c": 0.087}}}, "structure": {"cell": {"a": 5.914, "b": 7.431, "c": 8.917}, "sites": [["Ca", "4a", 0.0252, 0.1307, 0.1705], ["Ni", "4a", 0.2444, 0.2576, 0.504], ["H", "4a", 0.0134, 0.9894, 0.4794], ["As", "4a", 0.0168, 0.6174, 0.6823], ["O", "4a", 0.0029, 0.1025, 0.4246], ["O", "4a", 0.0102, 0.938, 0.937], ["O", "4a", 0.0891, 0.7861, 0.5645], ["O", "4a", 0.2322, 0.1461, 0.726], ["O", "4a", 0.2435, 0.6022, 0.7984]], "relaxed_in": "r²SCAN+U (U = 2.4 eV on Ni)", "starting_structure": "a calculated one from the Materials Project"}, "ground_state": {"method": "r²SCAN+U", "program": "dft", "energy_above_hull_meV_per_atom": 0, "magnetic_order": "antiferromagnetic"}, "notes_on_the_results": {"notes": ["The zone's boundary is listed only where a wave doubles the cell. The softest mode there has 31% of its kinetic energy on O, 29% on As, 22% on Ni and 18% on Ca.", "The forces are those of its calculated antiferromagnetic order at 0 K."]}, "run_times": {"this_property": ["r²SCAN+U single point, 248 runs (spin-polarised): from 30 s (36 atoms, 64 k-points) to 6.0 min (72 atoms, 32 k-points) on 16 vCPUs, summing to 8.4 h.", "PBEsol+U single point (36 atoms, 24 k-points, spin-polarised): 40 s on 4 vCPUs (AMD EPYC).", "PBEsol+U single point (36 atoms, 120 k-points, spin-polarised): 50 s on 16 vCPUs (AMD EPYC).", "PBEsol+U relaxation (36 atoms, 24 k-points, spin-polarised, 6 steps): 26 s on 16 vCPUs (AMD EPYC).", "PBEsol+U single point with band energies, 2 runs (36 atoms, 120 k-points, spin-polarised): 63 s (bands at 36 k-points) and 92 s (bands at 67 k-points) on 16 vCPUs (AMD EPYC).", "PBEsol+U DFPT permittivity and Born charges with their ground state (36 atoms, 54 k-points, further k-points of its own for the field's response, spin-polarised): 3.4 min on 16 vCPUs (AMD EPYC).", "phonopy, phonon spectrum and thermal properties from given force constants (36 atoms): 9 s on 4 vCPUs (AMD EPYC).", "phonopy, phonon density of states from given force constants (36 atoms): 5 s on 4 vCPUs (AMD EPYC).", "phonopy, phonon dispersion from given force constants (36 atoms): 3 s on 4 vCPUs (AMD EPYC).", "Together these used 136 vCPU-hours."]}}